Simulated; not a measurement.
{"material": "amorphous B₀.₇Hf₀.₃O₁.₆₅ on 4H-SiC", "family": "amorphous insulators on GaN and silicon carbide", "design": {"channel": "4H-SiC", "host": "B", "guest": "Hf", "share": 0.3, "nitrogen": 0}, "what": "one periodic stack of amorphous B₀.₇Hf₀.₃O₁.₆₅ and 4H-SiC(0001), with two interfaces", "formula": "Hf12B28C120H24O78Si120", "method": "Quenched from the melt with the learned potential PET-MAD, and partly relaxed in r²SCAN with the channel's inner planes held. The barriers use this stack's line-up, HSE06 edges for the channel, and dielectric-dependent PBE0 edges for the vibrating glass. The channel is two mirrored halves, whose backs are capped with hydrogen and face each other across a gap.", "check_against_measurements": {"summary": "Barriers for holes were compared with 18 photoemission values from three groups, mostly of simple oxides on GaN. A change of insulator within one group's values was 0.63 eV off, against 1.03 eV for predicting no change, but among the metal oxides alone it was hardly better than predicting no change. Barriers for electrons failed the same check (1.6 eV off, no better than no change), and oxynitrides, the interface's own dipole and the other properties are unchecked.", "properties": {"barrier for holes": {"bar": "missed, with an error in a change of 0.63 eV, where 0.5 was allowed and predicting no change gives 1.03", "least_change_taken_as_resolved": "0.65 eV"}}, "failed": {"barrier for electrons": "an error in a change of 1.63 eV, against a bar of 0.50 and 1.60 for predicting no change"}}, "known_limit": "Against 12 measured cases on GaN and SiC, ten of this method's conduction edges were within about 0.8 eV, as often high as low. MgO's was about 3 eV too low, and that of an oxide of Al and Ti 1.5 eV too high. So a change in the barrier for electrons between insulators was no better than predicting none.", "caveats": ["By our own rule, a cell is partly crystallised if its cations' strongest Bragg peak is over half a perfect crystal's. Glassy ones have 0.15 to 0.4 of it, and some lie between.", "The hybrid's gaps of these glasses can miss those of real films by about 2 eV either way. Silica's is 9.9 eV against a measured 8.9 (Afanas'ev and Stesmans, 2000), and MgO's barriers on GaN are 2.3 eV for holes and 0.1 for electrons, against a measured 1.2 and 2.8 (Supardan and colleagues, 2019)."], "quench_ps": 13.8, "partly_crystallised": false, "strongest_bragg_peak_of_the_cations": 0.177, "barriers_ev": {"electrons": 2.479, "holes": 2.775}, "r2scan_gap_at_one_k_point_ev": 2.613, "largest_force_left_ev_angstrom": 0.046, "structure_from_learned_potential": {"lattice_angstrom": [[9.228, 5.328, 0.0], [-9.228, 5.328, 0.0], [0.0, 0.0, 44.669]], "sites_fractional": [["Si", 0.001, 0.4971, 0.6134], ["Si", 0.172, 0.8277, 0.6157], ["Si", 0.9961, 0.995, 0.6157], ["Si", 0.1664, 0.3308, 0.6158], ["Si", 0.3317, 0.6672, 0.6114], ["Si", 0.3327, 0.1703, 0.615], ["Si", 0.5029, 0.5015, 0.6112], ["Si", 0.6634, 0.8351, 0.6135], ["Si", 0.5017, 0.0051, 0.613], ["Si", 0.6643, 0.3262, 0.6102], ["Si", 0.8251, 0.6569, 0.6147], ["Si", 0.8352, 0.1693, 0.6136], ["C", 0.165, 0.6647, 0.5983], ["C", 0.3314, 0.0007, 0.6008], ["C", 0.1632, 0.1631, 0.6009], ["C", 0.3336, 0.4987, 0.6002], ["C", 0.4985, 0.8359, 0.5991], ["C", 0.4991, 0.333, 0.5983], ["C", 0.6675, 0.6691, 0.5992], ["C", 0.8332, 0.9992, 0.6003], ["C", 0.6677, 0.1635, 0.5975], ["C", 0.832, 0.4967, 0.5995], ["C", 0.9991, 0.8267, 0.6032], ["C", 0.0035, 0.3328, 0.5993], ["Si", 0.1661, 0.6666, 0.5568], ["Si", 0.3325, 0.0, 0.5578], ["Si", 0.1654, 0.1658, 0.5581], ["Si", 0.3326, 0.4991, 0.5573], ["Si", 0.5, 0.8345, 0.5569], ["Si", 0.4993, 0.3328, 0.5566], ["Si", 0.6672, 0.6674, 0.5569], ["Si", 0.8337, 0.0002, 0.5577], ["Si", 0.667, 0.1658, 0.5562], ["Si", 0.8334, 0.4998, 0.5571], ["Si", 0.0001, 0.832, 0.5585], ["Si", 0.0011, 0.3331, 0.5574], ["C", 0.1667, 0.5, 0.5432], ["C", 0.3333, 0.8333, 0.5432], ["C", 0.1667, 1.0, 0.5432], ["C", 0.3333, 0.3333, 0.5432], ["C", 0.5, 0.6667, 0.5432], ["C", 0.5, 0.1667, 0.5432], ["C", 0.6667, 0.5, 0.5432], ["C", 0.8333, 0.8333, 0.5432], ["C", 0.6667, 1.0, 0.5432], ["C", 0.8333, 0.3333, 0.5432], ["C", 0.0, 0.6667, 0.5432], ["C", 0.0, 0.1667, 0.5432], ["Si", 0.1667, 0.5, 0.5008], ["Si", 0.3333, 0.8333, 0.5008], ["Si", 0.1667, 1.0, 0.5008], ["Si", 0.3333, 0.3333, 0.5008], ["Si", 0.5, 0.6667, 0.5008], ["Si", 0.5, 0.1667, 0.5008], ["Si", 0.6667, 0.5, 0.5008], ["Si", 0.8333, 0.8333, 0.5008], ["Si", 0.6667, 1.0, 0.5008], ["Si", 0.8333, 0.3333, 0.5008], ["Si", 0.0, 0.6667, 0.5008], ["Si", 0.0, 0.1667, 0.5008], ["C", 0.1667, 0.6667, 0.4866], ["C", 0.3333, 0.0, 0.4866], ["C", 0.1667, 0.1667, 0.4866], ["C", 0.3333, 0.5, 0.4866], ["C", 0.5, 0.8333, 0.4866], ["C", 0.5, 0.3333, 0.4866], ["C", 0.6667, 0.6667, 0.4866], ["C", 0.8333, 0.0, 0.4866], ["C", 0.6667, 0.1667, 0.4866], ["C", 0.8333, 0.5, 0.4866], ["C", 0.0, 0.8333, 0.4866], ["C", 0.0, 0.3333, 0.4866], ["Si", 0.1667, 0.6667, 0.4444], ["Si", 0.3333, 0.0, 0.4444], ["Si", 0.1667, 0.1667, 0.4444], ["Si", 0.3333, 0.5, 0.4444], ["Si", 0.5, 0.8333, 0.4444], ["Si", 0.5, 0.3333, 0.4444], ["Si", 0.6667, 0.6667, 0.4444], ["Si", 0.8333, 0.0, 0.4444], ["Si", 0.6667, 0.1667, 0.4444], ["Si", 0.8333, 0.5, 0.4444], ["Si", 0.0, 0.8333, 0.4444], ["Si", 0.0, 0.3333, 0.4444], ["C", 1.0, 0.5, 0.4304], ["C", 0.1667, 0.8333, 0.4304], ["C", 0.0, 0.0, 0.4304], ["C", 0.1667, 0.3333, 0.4304], ["C", 0.3333, 0.6667, 0.4304], ["C", 0.3333, 0.1667, 0.4304], ["C", 0.5, 0.5, 0.4304], ["C", 0.6667, 0.8333, 0.4304], ["C", 0.5, 1.0, 0.4304], ["C", 0.6667, 0.3333, 0.4304], ["C", 0.8333, 0.6667, 0.4304], ["C", 0.8333, 0.1667, 0.4304], ["Si", 1.0, 0.5, 0.388], ["Si", 0.1667, 0.8333, 0.388], ["Si", 0.0, 0.0, 0.388], ["Si", 0.1667, 0.3333, 0.388], ["Si", 0.3333, 0.6667, 0.388], ["Si", 0.3333, 0.1667, 0.388], ["Si", 0.5, 0.5, 0.388], ["Si", 0.6667, 0.8333, 0.388], ["Si", 0.5, 1.0, 0.388], ["Si", 0.6667, 0.3333, 0.388], ["Si", 0.8333, 0.6667, 0.388], ["Si", 0.8333, 0.1667, 0.388], ["C", 0.1667, 0.6667, 0.3739], ["C", 0.3333, 0.0, 0.3739], ["C", 0.1667, 0.1667, 0.3739], ["C", 0.3333, 0.5, 0.3739], ["C", 0.5, 0.8333, 0.3739], ["C", 0.5, 0.3333, 0.3739], ["C", 0.6667, 0.6667, 0.3739], ["C", 0.8333, 0.0, 0.3739], ["C", 0.6667, 0.1667, 0.3739], ["C", 0.8333, 0.5, 0.3739], ["C", 0.0, 0.8333, 0.3739], ["C", 0.0, 0.3333, 0.3739], ["H", 0.1667, 0.6667, 0.35], ["H", 0.3333, 0.0, 0.35], ["H", 0.1667, 0.1667, 0.35], ["H", 0.3333, 0.5, 0.35], ["H", 0.5, 0.8333, 0.35], ["H", 0.5, 0.3333, 0.35], ["H", 0.6667, 0.6667, 0.35], ["H", 0.8333, 0.0, 0.35], ["H", 0.6667, 0.1667, 0.35], ["H", 0.8333, 0.5, 0.35], ["H", 0.0, 0.8333, 0.35], ["H", 0.0, 0.3333, 0.35], ["Si", 0.0102, 0.5057, 0.0032], ["Si", 0.1694, 0.836, 0.001], ["Si", 0.0044, 0.0059, 0.0002], ["Si", 0.1638, 0.3393, 0.0002], ["Si", 0.3381, 0.6725, 0.0011], ["Si", 0.328, 0.1671, 0.9992], ["Si", 0.5007, 0.5081, 0.9972], ["Si", 0.6691, 0.8376, 0.9997], ["Si", 0.5025, 0.0078, 0.9997], ["Si", 0.6759, 0.3434, 0.9991], ["Si", 0.835, 0.6669, 0.0003], ["Si", 0.8355, 0.168, 0.0023], ["C", 0.1727, 0.6731, 0.0158], ["C", 0.3348, 0.0049, 0.014], ["C", 0.167, 0.173, 0.0142], ["C", 0.3342, 0.5024, 0.0137], ["C", 0.5046, 0.8406, 0.014], ["C", 0.5013, 0.3372, 0.0107], ["C", 0.6681, 0.6695, 0.0132], ["C", 0.8359, 0.0001, 0.0145], ["C", 0.669, 0.1731, 0.0137], ["C", 0.8399, 0.505, 0.0151], ["C", 0.0013, 0.8369, 0.0134], ["C", 0.0004, 0.3356, 0.016], ["Si", 0.1679, 0.6679, 0.0572], ["Si", 0.3338, 0.001, 0.0563], ["Si", 0.1667, 0.168, 0.0564], ["Si", 0.3337, 0.5, 0.0561], ["Si", 0.501, 0.8348, 0.0563], ["Si", 0.5, 0.3342, 0.0551], ["Si", 0.6665, 0.667, 0.0559], ["Si", 0.8337, 0.9993, 0.0566], ["Si", 0.6667, 0.1681, 0.0562], ["Si", 0.8342, 0.5005, 0.0568], ["Si", 0.9998, 0.8338, 0.0562], ["Si", 0.0002, 0.3336, 0.0574], ["C", 0.1667, 0.5, 0.0703], ["C", 0.3333, 0.8333, 0.0703], ["C", 0.1667, 1.0, 0.0703], ["C", 0.3333, 0.3333, 0.0703], ["C", 0.5, 0.6667, 0.0703], ["C", 0.5, 0.1667, 0.0703], ["C", 0.6667, 0.5, 0.0703], ["C", 0.8333, 0.8333, 0.0703], ["C", 0.6667, 1.0, 0.0703], ["C", 0.8333, 0.3333, 0.0703], ["C", 0.0, 0.6667, 0.0703], ["C", 0.0, 0.1667, 0.0703], ["Si", 0.1667, 0.5, 0.1127], ["Si", 0.3333, 0.8333, 0.1127], ["Si", 0.1667, 1.0, 0.1127], ["Si", 0.3333, 0.3333, 0.1127], ["Si", 0.5, 0.6667, 0.1127], ["Si", 0.5, 0.1667, 0.1127], ["Si", 0.6667, 0.5, 0.1127], ["Si", 0.8333, 0.8333, 0.1127], ["Si", 0.6667, 1.0, 0.1127], ["Si", 0.8333, 0.3333, 0.1127], ["Si", 0.0, 0.6667, 0.1127], ["Si", 0.0, 0.1667, 0.1127], ["C", 0.1667, 0.6667, 0.1269], ["C", 0.3333, 0.0, 0.1269], ["C", 0.1667, 0.1667, 0.1269], ["C", 0.3333, 0.5, 0.1269], ["C", 0.5, 0.8333, 0.1269], ["C", 0.5, 0.3333, 0.1269], ["C", 0.6667, 0.6667, 0.1269], ["C", 0.8333, 0.0, 0.1269], ["C", 0.6667, 0.1667, 0.1269], ["C", 0.8333, 0.5, 0.1269], ["C", 0.0, 0.8333, 0.1269], ["C", 0.0, 0.3333, 0.1269], ["Si", 0.1667, 0.6667, 0.1691], ["Si", 0.3333, 0.0, 0.1691], ["Si", 0.1667, 0.1667, 0.1691], ["Si", 0.3333, 0.5, 0.1691], ["Si", 0.5, 0.8333, 0.1691], ["Si", 0.5, 0.3333, 0.1691], ["Si", 0.6667, 0.6667, 0.1691], ["Si", 0.8333, 0.0, 0.1691], ["Si", 0.6667, 0.1667, 0.1691], ["Si", 0.8333, 0.5, 0.1691], ["Si", 0.0, 0.8333, 0.1691], ["Si", 0.0, 0.3333, 0.1691], ["C", 1.0, 0.5, 0.1831], ["C", 0.1667, 0.8333, 0.1831], ["C", 0.0, 0.0, 0.1831], ["C", 0.1667, 0.3333, 0.1831], ["C", 0.3333, 0.6667, 0.1831], ["C", 0.3333, 0.1667, 0.1831], ["C", 0.5, 0.5, 0.1831], ["C", 0.6667, 0.8333, 0.1831], ["C", 0.5, 1.0, 0.1831], ["C", 0.6667, 0.3333, 0.1831], ["C", 0.8333, 0.6667, 0.1831], ["C", 0.8333, 0.1667, 0.1831], ["Si", 1.0, 0.5, 0.2255], ["Si", 0.1667, 0.8333, 0.2255], ["Si", 0.0, 0.0, 0.2255], ["Si", 0.1667, 0.3333, 0.2255], ["Si", 0.3333, 0.6667, 0.2255], ["Si", 0.3333, 0.1667, 0.2255], ["Si", 0.5, 0.5, 0.2255], ["Si", 0.6667, 0.8333, 0.2255], ["Si", 0.5, 1.0, 0.2255], ["Si", 0.6667, 0.3333, 0.2255], ["Si", 0.8333, 0.6667, 0.2255], ["Si", 0.8333, 0.1667, 0.2255], ["C", 0.1667, 0.6667, 0.2396], ["C", 0.3333, 0.0, 0.2396], ["C", 0.1667, 0.1667, 0.2396], ["C", 0.3333, 0.5, 0.2396], ["C", 0.5, 0.8333, 0.2396], ["C", 0.5, 0.3333, 0.2396], ["C", 0.6667, 0.6667, 0.2396], ["C", 0.8333, 0.0, 0.2396], ["C", 0.6667, 0.1667, 0.2396], ["C", 0.8333, 0.5, 0.2396], ["C", 0.0, 0.8333, 0.2396], ["C", 0.0, 0.3333, 0.2396], ["H", 0.1667, 0.6667, 0.2635], ["H", 0.3333, 0.0, 0.2635], ["H", 0.1667, 0.1667, 0.2635], ["H", 0.3333, 0.5, 0.2635], ["H", 0.5, 0.8333, 0.2635], ["H", 0.5, 0.3333, 0.2635], ["H", 0.6667, 0.6667, 0.2635], ["H", 0.8333, 0.0, 0.2635], ["H", 0.6667, 0.1667, 0.2635], ["H", 0.8333, 0.5, 0.2635], ["H", 0.0, 0.8333, 0.2635], ["H", 0.0, 0.3333, 0.2635], ["B", 0.8074, 0.5143, 0.9504], ["Hf", 0.4444, 0.8807, 0.7262], ["O", 0.6696, 0.8439, 0.9623], ["B", 0.9372, 0.9572, 0.6809], ["O", 0.6595, 0.7458, 0.8566], ["O", 0.1701, 0.8293, 0.9648], ["O", 0.5921, 0.0195, 0.7549], ["O", 0.9451, 0.1358, 0.8031], ["Hf", 0.9412, 0.3406, 0.6816], ["Hf", 0.2708, 0.9779, 0.87], ["O", 0.3236, 0.2525, 0.7186], ["O", 0.275, 0.715, 0.6954], ["O", 0.4159, 0.7181, 0.7519], ["O", 0.6103, 0.4443, 0.6895], ["O", 0.6151, 0.7531, 0.7836], ["O", 0.1198, 0.4638, 0.705], ["B", 0.0506, 0.395, 0.9515], ["O", 0.837, 0.185, 0.6492], ["O", 0.488, 0.2404, 0.775], ["O", 0.4345, 0.8572, 0.924], ["B", 0.883, 0.3997, 0.9139], ["O", 0.7506, 0.1777, 0.7905], ["O", 0.1743, 0.8037, 0.8973], ["Hf", 0.2165, 0.7325, 0.9327], ["Hf", 0.8038, 0.0212, 0.933], ["O", 0.5867, 0.893, 0.6966], ["O", 0.3362, 0.6599, 0.8632], ["O", 0.3075, 0.8858, 0.8357], ["O", 0.2755, 0.5853, 0.9139], ["O", 0.3749, 0.7329, 0.8126], ["B", 0.2983, 0.6287, 0.8333], ["O", 0.9184, 0.1646, 0.7033], ["B", 0.9771, 0.8604, 0.7897], ["O", 0.3455, 0.1989, 0.6509], ["Hf", 0.4716, 0.3127, 0.8206], ["B", 0.2566, 0.5649, 0.6995], ["O", 0.7122, 0.3796, 0.9629], ["O", 0.7397, 0.3548, 0.7596], ["O", 0.1708, 0.4065, 0.7675], ["O", 0.5248, 0.9891, 0.8074], ["O", 0.8836, 0.7353, 0.7764], ["B", 0.5662, 0.1687, 0.6623], ["O", 0.3242, 0.9761, 0.737], ["O", 0.1647, 0.0672, 0.9172], ["O", 0.4594, 0.0918, 0.8861], ["O", 0.8049, 0.3954, 0.6997], ["Hf", 0.3457, 0.3499, 0.6801], ["O", 0.9538, 0.0746, 0.903], ["B", 0.2619, 0.737, 0.6645], ["O", 0.9231, 0.8719, 0.8183], ["Hf", 0.4926, 0.6712, 0.9307], ["O", 0.6429, 0.8312, 0.6491], ["O", 0.1797, 0.3331, 0.6526], ["O", 0.5212, 0.5043, 0.6491], ["O", 0.8311, 0.6413, 0.9638], ["Hf", 0.7198, 0.6843, 0.8066], ["O", 0.3448, 0.6777, 0.9651], ["O", 0.4163, 0.5244, 0.7813], ["B", 0.0514, 0.2925, 0.756], ["Hf", 0.0947, 0.096, 0.8233], ["B", 0.8556, 0.1761, 0.8144], ["O", 0.0457, 0.5087, 0.9667], ["O", 0.6004, 0.2608, 0.8377], ["Hf", 0.284, 0.1211, 0.7518], ["O", 0.2874, 0.1438, 0.9631], ["O", 0.3254, 0.6775, 0.6477], ["O", 0.7818, 0.6155, 0.6513], ["O", 0.8447, 0.1569, 0.9668], ["O", 0.793, 0.3315, 0.892], ["O", 0.5077, 0.5629, 0.8932], ["O", 0.0228, 0.0194, 0.9624], ["O", 0.0805, 0.0046, 0.8683], ["O", 0.5084, 0.0344, 0.6498], ["O", 0.6459, 0.2982, 0.6464], ["B", 0.6618, 0.8559, 0.8753], ["O", 0.8398, 0.218, 0.8408], ["B", 0.6668, 0.3478, 0.6944], ["O", 0.1358, 0.3432, 0.9633], ["O", 0.6489, 0.4739, 0.7909], ["B", 0.1394, 0.3912, 0.8486], ["B", 0.8094, 0.2819, 0.7662], ["O", 0.9874, 0.9822, 0.6522], ["B", 0.6284, 0.3591, 0.7734], ["O", 0.6586, 0.0761, 0.9207], ["B", 0.5296, 0.9913, 0.9351], ["B", 0.4014, 0.8712, 0.8183], ["B", 0.5676, 0.6003, 0.8659], ["B", 0.0614, 0.05, 0.8955], ["O", 0.932, 0.309, 0.7534], ["O", 0.6714, 0.8337, 0.9062], ["O", 0.1988, 0.8113, 0.6525], ["B", 0.9986, 0.1202, 0.7174], ["O", 0.1958, 0.4924, 0.8253], ["O", 0.8882, 0.5247, 0.9259], ["O", 0.5534, 0.5134, 0.8415], ["O", 0.0058, 0.4955, 0.6492], ["O", 0.5021, 0.5361, 0.9611], ["Hf", 0.6607, 0.1624, 0.8683], ["B", 0.6115, 0.0496, 0.7835], ["B", 0.6495, 0.528, 0.6634], ["O", 0.797, 0.8728, 0.6897], ["O", 0.2993, 0.1363, 0.8361], ["B", 0.2839, 0.4017, 0.7799], ["O", 0.0354, 0.0254, 0.7044], ["O", 0.3654, 0.5372, 0.6968], ["B", 0.1591, 0.0775, 0.9477], ["O", 0.5057, 0.0267, 0.9635], ["O", 0.1213, 0.4414, 0.8758], ["O", 0.2719, 0.2742, 0.7913], ["O", 0.5663, 0.1967, 0.6923], ["O", 0.6505, 0.9638, 0.8644], ["B", 0.244, 0.5616, 0.884], ["O", 0.0609, 0.1759, 0.7451], ["B", 0.6741, 0.869, 0.6787], ["O", 0.1336, 0.2656, 0.8474], ["O", 0.9744, 0.3526, 0.9257], ["O", 0.1074, 0.9821, 0.7823], ["B", 0.4761, 0.6687, 0.7717]]}, "structure_after_r2scan": {"lattice_angstrom": [[9.228, 5.328, 0.0], [-9.228, 5.328, 0.0], [0.0, 0.0, 44.669]], "sites_fractional": [["Si", 0.0006, 0.496, 0.6134], ["Si", 0.171, 0.8265, 0.6155], ["Si", 0.9948, 0.9936, 0.6157], ["Si", 0.1654, 0.3295, 0.6155], ["Si", 0.331, 0.6661, 0.6113], ["Si", 0.3317, 0.1688, 0.6146], ["Si", 0.5018, 0.5001, 0.6112], ["Si", 0.6626, 0.8339, 0.6133], ["Si", 0.5008, 0.0038, 0.6127], ["Si", 0.6634, 0.3251, 0.6101], ["Si", 0.824, 0.6553, 0.6146], ["Si", 0.834, 0.1682, 0.6133], ["C", 0.1643, 0.6635, 0.5982], ["C", 0.3305, 0.9994, 0.6007], ["C", 0.1619, 0.1614, 0.6008], ["C", 0.3329, 0.4977, 0.6002], ["C", 0.498, 0.8346, 0.5991], ["C", 0.4986, 0.3323, 0.5982], ["C", 0.6666, 0.6681, 0.5992], ["C", 0.8324, 0.9982, 0.6003], ["C", 0.6668, 0.1626, 0.5973], ["C", 0.8316, 0.4956, 0.5996], ["C", 0.9981, 0.8257, 0.6033], ["C", 0.0026, 0.3317, 0.5992], ["Si", 0.1659, 0.6662, 0.5568], ["Si", 0.3323, 0.9997, 0.5578], ["Si", 0.1651, 0.1655, 0.558], ["Si", 0.3326, 0.499, 0.5573], ["Si", 0.4999, 0.8343, 0.557], ["Si", 0.4992, 0.3328, 0.5566], ["Si", 0.6671, 0.6673, 0.557], ["Si", 0.8335, 0.0001, 0.5577], ["Si", 0.6668, 0.1655, 0.5562], ["Si", 0.8334, 0.4995, 0.5572], ["Si", 0.9998, 0.8316, 0.5585], ["Si", 0.001, 0.3329, 0.5574], ["C", 0.1667, 0.5, 0.5432], ["C", 0.3333, 0.8333, 0.5432], ["C", 0.1667, 1.0, 0.5432], ["C", 0.3333, 0.3333, 0.5432], ["C", 0.5, 0.6667, 0.5432], ["C", 0.5, 0.1667, 0.5432], ["C", 0.6667, 0.5, 0.5432], ["C", 0.8333, 0.8333, 0.5432], ["C", 0.6667, 1.0, 0.5432], ["C", 0.8333, 0.3333, 0.5432], ["C", 0.0, 0.6667, 0.5432], ["C", 0.0, 0.1667, 0.5432], ["Si", 0.1667, 0.5, 0.5008], ["Si", 0.3333, 0.8333, 0.5008], ["Si", 0.1667, 1.0, 0.5008], ["Si", 0.3333, 0.3333, 0.5008], ["Si", 0.5, 0.6667, 0.5008], ["Si", 0.5, 0.1667, 0.5008], ["Si", 0.6667, 0.5, 0.5008], ["Si", 0.8333, 0.8333, 0.5008], ["Si", 0.6667, 1.0, 0.5008], ["Si", 0.8333, 0.3333, 0.5008], ["Si", 0.0, 0.6667, 0.5008], ["Si", 0.0, 0.1667, 0.5008], ["C", 0.1667, 0.6667, 0.4866], ["C", 0.3333, 0.0, 0.4866], ["C", 0.1667, 0.1667, 0.4866], ["C", 0.3333, 0.5, 0.4866], ["C", 0.5, 0.8333, 0.4866], ["C", 0.5, 0.3333, 0.4866], ["C", 0.6667, 0.6667, 0.4866], ["C", 0.8333, 0.0, 0.4866], ["C", 0.6667, 0.1667, 0.4866], ["C", 0.8333, 0.5, 0.4866], ["C", 0.0, 0.8333, 0.4866], ["C", 0.0, 0.3333, 0.4866], ["Si", 0.1667, 0.6667, 0.4444], ["Si", 0.3333, 0.0, 0.4444], ["Si", 0.1667, 0.1667, 0.4444], ["Si", 0.3333, 0.5, 0.4444], ["Si", 0.5, 0.8333, 0.4444], ["Si", 0.5, 0.3333, 0.4444], ["Si", 0.6667, 0.6667, 0.4444], ["Si", 0.8333, 0.0, 0.4444], ["Si", 0.6667, 0.1667, 0.4444], ["Si", 0.8333, 0.5, 0.4444], ["Si", 0.0, 0.8333, 0.4444], ["Si", 0.0, 0.3333, 0.4444], ["C", 1.0, 0.5, 0.4304], ["C", 0.1667, 0.8333, 0.4304], ["C", 0.0, 0.0, 0.4304], ["C", 0.1667, 0.3333, 0.4304], ["C", 0.3333, 0.6667, 0.4304], ["C", 0.3333, 0.1667, 0.4304], ["C", 0.5, 0.5, 0.4304], ["C", 0.6667, 0.8333, 0.4304], ["C", 0.5, 1.0, 0.4304], ["C", 0.6667, 0.3333, 0.4304], ["C", 0.8333, 0.6667, 0.4304], ["C", 0.8333, 0.1667, 0.4304], ["Si", 1.0, 0.5, 0.388], ["Si", 0.1667, 0.8333, 0.388], ["Si", 0.0, 0.0, 0.388], ["Si", 0.1667, 0.3333, 0.388], ["Si", 0.3333, 0.6667, 0.388], ["Si", 0.3333, 0.1667, 0.388], ["Si", 0.5, 0.5, 0.388], ["Si", 0.6667, 0.8333, 0.388], ["Si", 0.5, 1.0, 0.388], ["Si", 0.6667, 0.3333, 0.388], ["Si", 0.8333, 0.6667, 0.388], ["Si", 0.8333, 0.1667, 0.388], ["C", 0.1667, 0.6667, 0.3739], ["C", 0.3333, 0.0, 0.3739], ["C", 0.1667, 0.1667, 0.3739], ["C", 0.3333, 0.5, 0.3739], ["C", 0.5, 0.8333, 0.3739], ["C", 0.5, 0.3333, 0.3739], ["C", 0.6667, 0.6667, 0.3739], ["C", 0.8333, 0.0, 0.3739], ["C", 0.6667, 0.1667, 0.3739], ["C", 0.8333, 0.5, 0.3739], ["C", 0.0, 0.8333, 0.3739], ["C", 0.0, 0.3333, 0.3739], ["H", 0.1667, 0.6667, 0.35], ["H", 0.3333, 0.0, 0.35], ["H", 0.1667, 0.1667, 0.35], ["H", 0.3333, 0.5, 0.35], ["H", 0.5, 0.8333, 0.35], ["H", 0.5, 0.3333, 0.35], ["H", 0.6667, 0.6667, 0.35], ["H", 0.8333, 0.0, 0.35], ["H", 0.6667, 0.1667, 0.35], ["H", 0.8333, 0.5, 0.35], ["H", 0.0, 0.8333, 0.35], ["H", 0.0, 0.3333, 0.35], ["Si", 0.0082, 0.5036, 0.0028], ["Si", 0.1681, 0.834, 0.0006], ["Si", 0.0027, 0.0032, 0.0003], ["Si", 0.162, 0.3369, 0.9999], ["Si", 0.3367, 0.6698, 0.0012], ["Si", 0.3264, 0.1645, 0.999], ["Si", 0.4991, 0.505, 0.9975], ["Si", 0.6674, 0.8346, 0.9998], ["Si", 0.501, 0.0051, 0.9994], ["Si", 0.6733, 0.3403, 0.9991], ["Si", 0.8333, 0.6644, 0.0001], ["Si", 0.8332, 0.1653, 0.0017], ["C", 0.1709, 0.6708, 0.0155], ["C", 0.3338, 0.0029, 0.0137], ["C", 0.1657, 0.1712, 0.014], ["C", 0.3327, 0.5, 0.0137], ["C", 0.5032, 0.8385, 0.0139], ["C", 0.4993, 0.3346, 0.0107], ["C", 0.6671, 0.6672, 0.0132], ["C", 0.8345, 0.9982, 0.0144], ["C", 0.6674, 0.1706, 0.0135], ["C", 0.8384, 0.5026, 0.0149], ["C", 0.9999, 0.8344, 0.0132], ["C", 0.9982, 0.3333, 0.0156], ["Si", 0.1676, 0.6676, 0.057], ["Si", 0.3336, 0.0006, 0.0561], ["Si", 0.1664, 0.1678, 0.0563], ["Si", 0.3332, 0.4994, 0.0561], ["Si", 0.5007, 0.8345, 0.0562], ["Si", 0.4995, 0.3334, 0.0551], ["Si", 0.6665, 0.6667, 0.0559], ["Si", 0.8335, 0.9989, 0.0565], ["Si", 0.6666, 0.1676, 0.0561], ["Si", 0.8342, 0.5002, 0.0567], ["Si", 0.9995, 0.8333, 0.0561], ["Si", 0.9996, 0.3331, 0.0571], ["C", 0.1667, 0.5, 0.0703], ["C", 0.3333, 0.8333, 0.0703], ["C", 0.1667, 1.0, 0.0703], ["C", 0.3333, 0.3333, 0.0703], ["C", 0.5, 0.6667, 0.0703], ["C", 0.5, 0.1667, 0.0703], ["C", 0.6667, 0.5, 0.0703], ["C", 0.8333, 0.8333, 0.0703], ["C", 0.6667, 1.0, 0.0703], ["C", 0.8333, 0.3333, 0.0703], ["C", 0.0, 0.6667, 0.0703], ["C", 0.0, 0.1667, 0.0703], ["Si", 0.1667, 0.5, 0.1127], ["Si", 0.3333, 0.8333, 0.1127], ["Si", 0.1667, 1.0, 0.1127], ["Si", 0.3333, 0.3333, 0.1127], ["Si", 0.5, 0.6667, 0.1127], ["Si", 0.5, 0.1667, 0.1127], ["Si", 0.6667, 0.5, 0.1127], ["Si", 0.8333, 0.8333, 0.1127], ["Si", 0.6667, 1.0, 0.1127], ["Si", 0.8333, 0.3333, 0.1127], ["Si", 0.0, 0.6667, 0.1127], ["Si", 0.0, 0.1667, 0.1127], ["C", 0.1667, 0.6667, 0.1269], ["C", 0.3333, 0.0, 0.1269], ["C", 0.1667, 0.1667, 0.1269], ["C", 0.3333, 0.5, 0.1269], ["C", 0.5, 0.8333, 0.1269], ["C", 0.5, 0.3333, 0.1269], ["C", 0.6667, 0.6667, 0.1269], ["C", 0.8333, 0.0, 0.1269], ["C", 0.6667, 0.1667, 0.1269], ["C", 0.8333, 0.5, 0.1269], ["C", 0.0, 0.8333, 0.1269], ["C", 0.0, 0.3333, 0.1269], ["Si", 0.1667, 0.6667, 0.1691], ["Si", 0.3333, 0.0, 0.1691], ["Si", 0.1667, 0.1667, 0.1691], ["Si", 0.3333, 0.5, 0.1691], ["Si", 0.5, 0.8333, 0.1691], ["Si", 0.5, 0.3333, 0.1691], ["Si", 0.6667, 0.6667, 0.1691], ["Si", 0.8333, 0.0, 0.1691], ["Si", 0.6667, 0.1667, 0.1691], ["Si", 0.8333, 0.5, 0.1691], ["Si", 0.0, 0.8333, 0.1691], ["Si", 0.0, 0.3333, 0.1691], ["C", 1.0, 0.5, 0.1831], ["C", 0.1667, 0.8333, 0.1831], ["C", 0.0, 0.0, 0.1831], ["C", 0.1667, 0.3333, 0.1831], ["C", 0.3333, 0.6667, 0.1831], ["C", 0.3333, 0.1667, 0.1831], ["C", 0.5, 0.5, 0.1831], ["C", 0.6667, 0.8333, 0.1831], ["C", 0.5, 1.0, 0.1831], ["C", 0.6667, 0.3333, 0.1831], ["C", 0.8333, 0.6667, 0.1831], ["C", 0.8333, 0.1667, 0.1831], ["Si", 1.0, 0.5, 0.2255], ["Si", 0.1667, 0.8333, 0.2255], ["Si", 0.0, 0.0, 0.2255], ["Si", 0.1667, 0.3333, 0.2255], ["Si", 0.3333, 0.6667, 0.2255], ["Si", 0.3333, 0.1667, 0.2255], ["Si", 0.5, 0.5, 0.2255], ["Si", 0.6667, 0.8333, 0.2255], ["Si", 0.5, 1.0, 0.2255], ["Si", 0.6667, 0.3333, 0.2255], ["Si", 0.8333, 0.6667, 0.2255], ["Si", 0.8333, 0.1667, 0.2255], ["C", 0.1667, 0.6667, 0.2396], ["C", 0.3333, 0.0, 0.2396], ["C", 0.1667, 0.1667, 0.2396], ["C", 0.3333, 0.5, 0.2396], ["C", 0.5, 0.8333, 0.2396], ["C", 0.5, 0.3333, 0.2396], ["C", 0.6667, 0.6667, 0.2396], ["C", 0.8333, 0.0, 0.2396], ["C", 0.6667, 0.1667, 0.2396], ["C", 0.8333, 0.5, 0.2396], ["C", 0.0, 0.8333, 0.2396], ["C", 0.0, 0.3333, 0.2396], ["H", 0.1667, 0.6667, 0.2635], ["H", 0.3333, 0.0, 0.2635], ["H", 0.1667, 0.1667, 0.2635], ["H", 0.3333, 0.5, 0.2635], ["H", 0.5, 0.8333, 0.2635], ["H", 0.5, 0.3333, 0.2635], ["H", 0.6667, 0.6667, 0.2635], ["H", 0.8333, 0.0, 0.2635], ["H", 0.6667, 0.1667, 0.2635], ["H", 0.8333, 0.5, 0.2635], ["H", 0.0, 0.8333, 0.2635], ["H", 0.0, 0.3333, 0.2635], ["B", 0.8019, 0.509, 0.9503], ["Hf", 0.4374, 0.8694, 0.7261], ["O", 0.6673, 0.8377, 0.9624], ["B", 0.9342, 0.951, 0.681], ["O", 0.6506, 0.7291, 0.8568], ["O", 0.1686, 0.8272, 0.9644], ["O", 0.5844, 0.0092, 0.755], ["O", 0.9386, 0.1248, 0.8031], ["Hf", 0.9411, 0.3379, 0.6812], ["Hf", 0.2608, 0.9543, 0.869], ["O", 0.3182, 0.2427, 0.7182], ["O", 0.2693, 0.7086, 0.6951], ["O", 0.4079, 0.7064, 0.7519], ["O", 0.6093, 0.4416, 0.6895], ["O", 0.6062, 0.7331, 0.7828], ["O", 0.1171, 0.4591, 0.7057], ["B", 0.0461, 0.39, 0.9511], ["O", 0.8345, 0.185, 0.6489], ["O", 0.4743, 0.2235, 0.7752], ["O", 0.4298, 0.8487, 0.9239], ["B", 0.8737, 0.3909, 0.9138], ["O", 0.7413, 0.1628, 0.7909], ["O", 0.1673, 0.7817, 0.8968], ["Hf", 0.2117, 0.7224, 0.9336], ["Hf", 0.8, 0.0106, 0.9334], ["O", 0.5817, 0.8858, 0.6966], ["O", 0.331, 0.6493, 0.8645], ["O", 0.2961, 0.8618, 0.8345], ["O", 0.2692, 0.574, 0.9149], ["O", 0.3747, 0.7126, 0.8135], ["B", 0.3049, 0.6103, 0.8348], ["O", 0.9238, 0.1611, 0.7021], ["B", 0.9647, 0.8428, 0.7888], ["O", 0.3438, 0.1967, 0.6506], ["Hf", 0.4597, 0.2938, 0.8214], ["B", 0.2533, 0.5596, 0.6996], ["O", 0.7071, 0.3749, 0.9629], ["O", 0.7247, 0.3347, 0.7595], ["O", 0.1528, 0.3902, 0.7703], ["O", 0.5169, 0.9684, 0.8074], ["O", 0.8704, 0.7168, 0.7759], ["B", 0.5653, 0.1672, 0.6622], ["O", 0.3184, 0.9674, 0.736], ["O", 0.1592, 0.0514, 0.9174], ["O", 0.448, 0.0695, 0.8853], ["O", 0.8041, 0.3917, 0.6995], ["Hf", 0.3432, 0.3451, 0.6798], ["O", 0.947, 0.0559, 0.9029], ["B", 0.258, 0.7326, 0.6643], ["O", 0.9116, 0.8553, 0.8177], ["Hf", 0.488, 0.6621, 0.9313], ["O", 0.6423, 0.8303, 0.649], ["O", 0.1778, 0.3308, 0.6524], ["O", 0.519, 0.5013, 0.6492], ["O", 0.829, 0.6375, 0.9635], ["Hf", 0.709, 0.6655, 0.8067], ["O", 0.3428, 0.6725, 0.9651], ["O", 0.4046, 0.5061, 0.7796], ["B", 0.0388, 0.2771, 0.7571], ["Hf", 0.0832, 0.0755, 0.8233], ["B", 0.8476, 0.1626, 0.8148], ["O", 0.0436, 0.5065, 0.966], ["O", 0.5885, 0.241, 0.838], ["Hf", 0.2719, 0.1075, 0.751], ["O", 0.2844, 0.1396, 0.9628], ["O", 0.3234, 0.6749, 0.6476], ["O", 0.7793, 0.6125, 0.6512], ["O", 0.8405, 0.1516, 0.9661], ["O", 0.7842, 0.3219, 0.8917], ["O", 0.4967, 0.5497, 0.8937], ["O", 0.0192, 0.0138, 0.9623], ["O", 0.0711, 0.9802, 0.8688], ["O", 0.5078, 0.0334, 0.6496], ["O", 0.644, 0.2969, 0.6463], ["B", 0.6547, 0.8408, 0.8753], ["O", 0.8299, 0.2034, 0.8411], ["B", 0.666, 0.3456, 0.6945], ["O", 0.1318, 0.3392, 0.963], ["O", 0.6376, 0.4546, 0.7917], ["B", 0.1451, 0.37, 0.8506], ["B", 0.7962, 0.2636, 0.766], ["O", 0.9838, 0.9794, 0.6523], ["B", 0.6151, 0.34, 0.7739], ["O", 0.655, 0.0656, 0.92], ["B", 0.5257, 0.9824, 0.9349], ["B", 0.3954, 0.8499, 0.8184], ["B", 0.5579, 0.5842, 0.8665], ["B", 0.0542, 0.0295, 0.8958], ["O", 0.9177, 0.2894, 0.7529], ["O", 0.6657, 0.8218, 0.9062], ["O", 0.1971, 0.8089, 0.6523], ["B", 0.9982, 0.1132, 0.7171], ["O", 0.2192, 0.4679, 0.8275], ["O", 0.8784, 0.5159, 0.9254], ["O", 0.5414, 0.495, 0.8423], ["O", 0.0073, 0.4936, 0.6493], ["O", 0.4996, 0.5291, 0.9613], ["Hf", 0.6531, 0.1465, 0.8691], ["B", 0.6033, 0.0344, 0.7838], ["B", 0.6476, 0.525, 0.6634], ["O", 0.7937, 0.8678, 0.6899], ["O", 0.287, 0.111, 0.8349], ["B", 0.2695, 0.3864, 0.7814], ["O", 0.0326, 0.0151, 0.7048], ["O", 0.3628, 0.5329, 0.6964], ["B", 0.1556, 0.0686, 0.9477], ["O", 0.5035, 0.0209, 0.963], ["O", 0.1221, 0.4253, 0.8764], ["O", 0.2587, 0.2591, 0.7925], ["O", 0.5652, 0.195, 0.6921], ["O", 0.6428, 0.9475, 0.8637], ["B", 0.2399, 0.5494, 0.8851], ["O", 0.0554, 0.1657, 0.7453], ["B", 0.671, 0.8641, 0.6787], ["O", 0.1187, 0.236, 0.8499], ["O", 0.9678, 0.3464, 0.9254], ["O", 0.0946, 0.9634, 0.7811], ["B", 0.4663, 0.6518, 0.7712]]}, "definitions": "The barrier for holes is the channel's valence edge less the insulator's, and that for electrons is the insulator's conduction edge less the channel's. By our own rule, the glass's valence edge passes over one filled level for every 20 anions, which in oxides usually puts it 0.2 to 0.7 eV under the highest, and with nitrogen can put it further. Its conduction edge passes over up to as many empty levels that are spread over fewer than ten atoms.", "run_times": ["r²SCAN and HSE06 on the channel's crystal (8 atoms): 8 s on 16 vCPUs (Intel Xeon).", "melt, quench and vibrations of the glass with PET-MAD, 6 runs (114 atoms): 2,106 to 2,471 s each on 4 vCPUs (AMD EPYC).", "r²SCAN relaxation of the glass in the DFT code, 6 runs (114 atoms): 298 to 547 s each on 16 vCPUs (AMD EPYC).", "levels of the glass in the DFT code, once with HSE06 and twice with dielectric-dependent PBE0, 6 runs (114 atoms): 301 to 802 s each on 16 vCPUs (AMD EPYC, Intel Xeon).", "melt and quench of the insulator on the channel with PET-MAD, 10 runs (286 atoms): 1,224 to 2,469 s each on 16 vCPUs (AMD EPYC).", "r²SCAN relaxation of the stack in the DFT code, 10 runs (382 atoms): 281 to 512 s each on 16 vCPUs (Intel Xeon)."]}